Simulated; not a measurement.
{"formula": "RbAlS3", "space_group": "Cc", "property": "band gap", "method": {"name": "HSE06, without phonons or spin–orbit coupling, but for the values that name the coupling", "program": "dft", "known_error": "In our tests on 150 semiconductors to which it gave 1 to 4 eV, HSE06 missed the measured gap by 0.3 eV on average, and was up to about 1 eV too narrow in ionic ones."}, "notes": ["HSE06's band edges were sought on its k-mesh, at points where the ground state's bands lie at or near their edges, and where its own levels pointed to a narrower gap. So a place that symmetry doesn't fix is usually taken from those bands, and is only rough.", "Coordinates of k are in the reciprocal axes of the conventional cell."], "structure": {"cell": {"a": 7.727, "b": 12.08, "c": 6.423, "beta": 116.72}, "sites": [["Rb", "4a", 0, 0.166, 0], ["Al", "4a", 0.0308, 0.4752, 0.6001], ["S", "4a", 0.2084, 0.427, 0.9717], ["S", "4a", 0.2658, 0.0737, 0.5627], ["S", "4a", 0.4032, 0.173, 0.8638]], "relaxed_in": "r²SCAN+rVV10", "starting_structure": "a calculated one from the Alexandria database"}, "values": {"band_gap_eV": 3.55, "gap_type": "indirect", "valence_top_at": "Γ", "conduction_bottom_at": "near k = (0, 0, 0.33)", "least_direct_gap_eV": 3.67, "least_direct_gap_at": "near k = (0.03, 0, 0.22)", "band_gap_with_spin_orbit_eV": 3.55}, "ground_state": {"method": "r²SCAN+rVV10", "program": "dft", "energy_above_hull_meV_per_atom": 57, "band_gap_eV": 2.71, "magnetic_order": "none"}, "notes_on_the_results": {"notes": ["Spin–orbit coupling doesn't change the gap in r²SCAN on this structure, and so is taken not to change HSE06's."]}, "run_times": {"this_property": ["HSE06 single point with band energies (10 atoms, 36 k-points, bands at 9 k-points): 7 s on 16 vCPUs (AMD EPYC 9R45).", "r²SCAN single point, 2 runs (10 atoms): 5 s (36 k-points) and 10 s (150 k-points) on 4 vCPUs (AMD EPYC).", "r²SCAN single point with band energies (10 atoms, 36 k-points, bands at 98 k-points): 12 s on 16 vCPUs (Intel Xeon).", "r²SCAN single point with band energies, 2 runs (10 atoms, 36 k-points): 6 s (bands at 11 k-points) and 9 s (bands at 25 k-points) on 4 vCPUs (AMD EPYC).", "r²SCAN+SOC single point with band energies (10 atoms, 36 k-points, with a search for the band edges over many further k-points): 17 s on 16 vCPUs (AMD EPYC).", "Together these used 12 vCPU-minutes.", "Of these, the runs added for a study of the band edges with spin–orbit coupling (methods run: r²SCAN, r²SCAN+SOC) used 9.7 vCPU-minutes.", "A calculation may also rest on runs that weren't added for it."]}}